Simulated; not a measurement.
{"formula": "LaY2Si6", "space_group": "P6/mmm", "property": "Bader charges", "method": {"name": "r²SCAN, with Bader's analysis of the density", "program": "our DFT code", "known_error": "In our tests on over 100 crystals, our DFT code's and VASP's mean charges of an element differed by 0.01 e in the median, and by about 0.3 e at most, in perchlorates, where our DFT code's match a calculation with all the electrons."}, "notes": ["A Bader charge is not an oxidation state: in a salt it's usually smaller, and in an alloy it also counts how the atoms share the space.", "Our own script averages the atoms' charges, and gives any maximum of the density on a bond between two like atoms of a non-metal or metalloid to those atoms.", "Electrons between the atoms, as in an electride, count as an atom's unless the density has a maximum there."], "values": {"mean_charges_e": {"La": 1.36, "Y": 1.65, "Si": -0.77}, "mean_basin_volumes_Å3": {"La": 21.2, "Y": 16.0, "Si": 21.1}}, "structure": {"cell": {"a": 7.092, "c": 4.123}, "sites": [["La", "1a", 0, 0, 0], ["Y", "2c", "1/3", "2/3", 0], ["Si", "6k", 0.3371, 0, 0.5]], "relaxed_in": "r²SCAN", "starting_structure": "a calculated one from the Alexandria database"}, "ground_state": {"method": "r²SCAN", "program": "our DFT code", "energy_above_hull_meV_per_atom": 82, "magnetic_order": "none"}, "run_times": {"this_property": ["Our DFT code, r²SCAN single point with Bader charges (9 atoms, 588 k-points): 18 s on 4 vCPUs (AMD EPYC)."]}}